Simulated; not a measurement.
{"formula": "Ca2TeO5", "space_group": "C2/c", "property": "elastic stiffness", "method": {"name": "r²SCAN, from the stresses under strains of about 1% with the atoms relaxed, at 0 K", "program": "dft", "known_error": "In our tests of r²SCAN on semiconductors and insulators without moments, the bulk modulus was typically 6% from the measured one (167 crystals), and the shear modulus 4%, mostly too high (57)."}, "notes": ["The constants are the independent ones, in Voigt's notation, with x along a and y in the plane of a and b.", "The first three moduli are a polycrystal's, as Hill's means of Reuss's and Voigt's bounds, and they give the sound speeds and the Debye temperature. The hydrostatic bulk modulus is a single crystal's, in the limit of zero pressure. The minimum conductivity is Cahill's estimate of what vibrations alone would carry in the same solid fully disordered, at high temperature, and isn't the crystal's.", "An elastically stable crystal can still have unstable vibrations.", "The values leave out spin–orbit coupling.", "The remaining notes are on the crystal's structure and ground state.", "The gap in r²SCAN is typically 20 to 30% too narrow, by our tests."], "values": {"bulk_modulus_GPa": 120, "shear_modulus_GPa": 64.3, "young_modulus_GPa": 164, "poisson_ratio": 0.27, "elastically_stable": true, "elastic_constants_GPa": {"C11": 213, "C12": 54.8, "C13": 78.2, "C22": 228, "C23": 67.3, "C33": 241, "C44": 71.2, "C55": 64.3, "C66": 42.9, "C15": 16.1, "C25": -3.1, "C35": -24.4, "C46": -11.0}, "density_g_per_cm3": 4.5, "hydrostatic_bulk_modulus_GPa": 120, "bulk_modulus_bounds_GPa": [120, 120], "shear_modulus_bounds_GPa": [60.8, 67.8], "universal_anisotropy_index": 0.59, "bulk_over_shear_modulus": 1.87, "young_moduli_along_x_y_z_GPa": [174, 204, 189], "linear_compressibilities_along_x_y_z_per_TPa": [3.04, 2.96, 2.36], "longitudinal_sound_speed_km_per_s": 6.76, "transverse_sound_speed_km_per_s": 3.78, "mean_sound_speed_km_per_s": 4.21, "debye_temperature_K": 529, "minimum_lattice_thermal_conductivity_W_per_m_K": 1.4}, "structure": {"cell": {"a": 11.067, "b": 5.427, "c": 7.504, "beta": 109.69}, "sites": [["Ca", "8f", 0.173, 0.4729, 0.3352], ["Te", "4a", 0, 0, 0], ["O", "4e", 0, 0.1249, 0.25], ["O", "8f", 0.1311, 0.2331, 0.0279], ["O", "8f", 0.1338, 0.2392, 0.6007]], "relaxed_in": "r²SCAN", "starting_structure": "a calculated one from the Alexandria database"}, "ground_state": {"method": "r²SCAN", "program": "dft", "energy_above_hull_meV_per_atom": 8, "magnetic_order": "none"}, "notes_on_the_results": {"notes": ["The remaining notes are on the crystal's structure and ground state.", "Another structure of this formula, one built by analogy with a form of Ca₂UO₅, in space group P2_1/c, lies 6 meV per atom below the crystal."]}, "run_times": {"this_property": ["r²SCAN relaxation in a fixed cell for the elastic constants, 8 runs (16 atoms, 98 k-points): from 20 s (4 steps) to 35 s (2 steps) on 4 vCPUs, summing to 3.6 min.", "r²SCAN relaxation in a fixed cell for the elastic constants (16 atoms, 98 k-points, 5 steps): 3 s on one H100 GPU.", "Together these used 15 vCPU-minutes and 3 s of an H100."]}}